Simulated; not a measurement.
{"formula": "CaMgCu2Ga2", "space_group": "P-3m1", "property": "electric field gradients and quadrupole couplings", "method": {"name": "r²SCAN", "program": "dft", "known_error": "In our tests on 74 crystals, 83 quadrupole couplings of various elements lay typically 10% from the measured ones, and within 25% four times in five, though small ones can be far off."}, "notes": ["The gradients are for atoms at rest. Vzz is the tensor's principal value of largest size. A coupling is the size of eQVzz/h, for the isotope's tabulated quadrupole moment Q (Stone, IAEA, INDC(NDS)-0833, 2021)."], "caution": "Some of these results are doubtful; see the notes after them.", "values": {"sites": {"Ca": {"Vzz_1e21_V_per_m2": -1.26, "asymmetry": 0.0, "isotope": "43Ca", "quadrupole_coupling_size_MHz": 1.24, "highest_NQR_line_MHz": 0.266}, "Mg": {"Vzz_1e21_V_per_m2": 0.75, "asymmetry": 0.0, "isotope": "25Mg", "quadrupole_coupling_size_MHz": 3.59, "highest_NQR_line_MHz": 1.08}, "Cu": {"Vzz_1e21_V_per_m2": 1.75, "asymmetry": 0.0, "Vzz_axis": "along c (towards a neighbouring Ga)", "isotope": "63Cu", "quadrupole_coupling_size_MHz": 9.32, "highest_NQR_line_MHz": 4.66}, "Ga": {"Vzz_1e21_V_per_m2": 6.44, "asymmetry": 0.0, "isotope": "69Ga", "quadrupole_coupling_size_MHz": 26.6, "highest_NQR_line_MHz": 13.3}}}, "structure": {"cell": {"a": 4.247, "c": 6.979}, "sites": [["Ca", "1a", 0, 0, 0], ["Mg", "1b", 0, 0, 0.5], ["Cu", "2d", "1/3", "2/3", 0.3208], ["Ga", "2d", "1/3", "2/3", 0.7058]], "relaxed_in": "r²SCAN", "starting_structure": "a calculated one from the Alexandria database"}, "ground_state": {"method": "r²SCAN", "program": "dft", "energy_above_hull_meV_per_atom": 35, "magnetic_order": "none"}, "notes_on_the_results": {"notes": ["By Löwdin's projections, Cu's d orbitals hold 9.73 electrons, and dxy + dx²−y² − (dxz + dyz)/2 − dz² is −0.02, with z along the axis of Vzz. These counts move charge from anions to cations, so they compare only between sites with like neighbours, and to about 0.03 electron. A positive imbalance makes Vzz more positive, but uneven p orbitals, which aren't counted, often outweigh it.", "At Ca, Mg and Ga, a coarser mesh of k-points may change the gradient by up to a quarter, or by 0.04 × 10²¹ V/m² where it is small."]}, "run_times": {"this_property": ["r²SCAN single point with electric field gradients (6 atoms, 4,356 k-points): 25 s on 16 vCPUs (Intel Xeon).", "r²SCAN single point with electric field gradients (6 atoms, 2,025 k-points): 49 s on 4 vCPUs (Intel Xeon).", "r²SCAN single point (6 atoms, 972 k-points): 39 s on 4 vCPUs (Intel Xeon).", "Together these used 13 vCPU-minutes."]}}